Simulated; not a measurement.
{"formula": "CaYAg2Ga4", "space_group": "Amm2", "property": "electric field gradients and quadrupole couplings", "method": {"name": "r²SCAN", "program": "dft", "known_error": "In our tests on 74 crystals, 83 quadrupole couplings of various elements lay typically 10% from the measured ones, and within 25% four times in five, though small ones can be far off."}, "notes": ["The gradients are for atoms at rest. Vzz is the tensor's principal value of largest size. A coupling is the size of eQVzz/h, for the isotope's tabulated quadrupole moment Q (Stone, IAEA, INDC(NDS)-0833, 2021). A site's number counts its element's sites in the structure's order."], "caution": "Some of these results are doubtful; see the notes after them.", "values": {"sites": {"Ca": {"Vzz_1e21_V_per_m2": -0.58, "asymmetry": 0.31, "isotope": "43Ca", "quadrupole_coupling_size_MHz": 0.576, "highest_NQR_line_MHz": 0.122}, "Y": {"Vzz_1e21_V_per_m2": 1.05, "asymmetry": 0.87}, "Ag1": {"Vzz_1e21_V_per_m2": 2.3, "asymmetry": 0.41}, "Ag2": {"Vzz_1e21_V_per_m2": 3.17, "asymmetry": 0.38}, "Ga1": {"Vzz_1e21_V_per_m2": 3.28, "asymmetry": 0.62, "Vzz_axis": "at 30° to its shortest bond (to Ga)", "isotope": "69Ga", "quadrupole_coupling_size_MHz": 13.6, "highest_NQR_line_MHz": 7.2}, "Ga2": {"Vzz_1e21_V_per_m2": -2.53, "asymmetry": 0.31, "Vzz_axis": "at 26° to its shortest bond (to Ga)", "isotope": "69Ga", "quadrupole_coupling_size_MHz": 10.5, "highest_NQR_line_MHz": 5.32}}}, "structure": {"cell": {"a": 6.636, "b": 4.552, "c": 10.376}, "sites": [["Ca", "2a", 0, 0, 0], ["Y", "2b", 0.5, 0, 0.1906], ["Ag", "2a", 0, 0, 0.2953], ["Ag", "2b", 0.5, 0, 0.8936], ["Ga", "4c", 0.196, 0, 0.7116], ["Ga", "4c", 0.3073, 0, 0.4748]], "relaxed_in": "r²SCAN", "starting_structure": "a calculated one from the Open Quantum Materials Database"}, "ground_state": {"method": "r²SCAN", "program": "dft", "energy_above_hull_meV_per_atom": 48, "magnetic_order": "none"}, "notes_on_the_results": {"notes": ["By Löwdin's projections, Ga1's p orbital along the axis of Vzz holds 0.76 electrons, and the two across it 0.86 each on average; Ga2's p orbital along the axis of Vzz holds 0.80 electrons, and the two across it 0.83 each on average. These counts move charge from anions to cations, so they compare only between sites with like neighbours, and to about 0.03 electron. In our tests an imbalance of under 0.2 electron followed the gradient poorly.", "At Ca, Y, Ag1 and Ag2, a coarser mesh of k-points may change the gradient by up to a quarter, or by 0.04 × 10²¹ V/m² where it is small.", "Where the asymmetry is near 1, Vzz's sign and axis say little."]}, "run_times": {"this_property": ["r²SCAN single point with electric field gradients, 2 runs (8 atoms): 23 s (1,344 k-points) and 35 s (2,560 k-points) on 16 vCPUs (AMD EPYC).", "r²SCAN single point (8 atoms, 576 k-points): 55 s on 4 vCPUs (AMD EPYC).", "Together these used 19 vCPU-minutes."]}}